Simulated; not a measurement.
{"material": "BaAs3", "space_group": "C2/m (12)", "method": "Plane-wave PAW DFT in our DFT code, on a perfect, fully ordered crystal, which may really be disordered, or stable only at another pressure or temperature. The main method, r²SCAN, relaxed it at 0 K within its space group, and searched its primitive cell for a lower electronic or magnetic state. Its Fermi surface is in r²SCAN, PBEsol, LAK (the meta-GGA of Lebeda, Aschebrock and Kümmel), HSE06 and r²SCAN with spin–orbit coupling, all from that structure and any moments, with no further search. Spin–orbit coupling is left out unless it's named. The interpolated bands were cut into sheets at a row of energies, for a thermal mean at 295 K, and Chambers's formula was summed over the electrons' semiclassical orbits on them, without magnetic breakdown. Except in any section on phonons, the scattering isn't calculated. Every state is assumed to have either the same mean free path λ or the same relaxation time, whose size then cancels from the weak-field Hall coefficient.", "definitions": "The Hall tensor R is that of E = (R B) × J, and is negative for electrons. Its mean is a third of its trace. The Hall density is 1/|eR|, from that mean, and counts the carriers only for a single round pocket. ρλ is the resistivity times an equal path, and its mean is that of the mean conductivity. The Hall mobility is the size of the mean R over the mean resistivity, so in an anisotropic metal it mixes directions. It's left out where the anisotropy is extreme, or puts it above the mobility for every choice of axes. The ballistic conductance is per area of the named plane. x lies along a, y in the plane of a and b, and z at right angles to both.", "tests": "Our tests, as shares of a Hall tensor's largest component (or of 0.5e-10 m³/C, if that is more), for assumed scattering: in the main method, finer meshes and sheets moved about 4,000 metals' tensors at 0 K by a median 0.3%, about one in 100 by over 10%, and the worst by 56%. Our own sum over the triangles stands in for the orbits where the usual sheets failed, where ρλ differs over tenfold between directions, or where the tensors at 0 and 295 K lie very far apart. In PBEsol, VASP with BoltzTraP2 repeated 131 cells of up to 8 atoms within a median 2.5% for equal paths and 5% for equal times, though a tenth were over about 20% off, and the worst 73%. The finer settings moved the mean transverse magnetoresistance at 100 T nm by a median 0.3% of itself and up to 20%, where it's over 0.001%. HSE06's k-mesh is twice as coarse as the others', and neither it nor the phonons' meshes were tested.", "lab_check": "Our Hall coefficients missed their lab check, which was fixed beforehand for equal paths. In 15 nonmagnetic compounds at room temperature, two of them silicides and none an aluminide, the main method's differed from the measured ones by a median 59%, with one sign wrong, and 5 of 14 elements' signs were wrong too. For equal times the compounds' differed by 57%, with no sign wrong. With the phonons' own scattering they differed by 39%, with no sign wrong, in the 14 that gave a value. Most of the measurements are of films or were read off figures, and three doubtful ones were left out. Other studies of three of our worst misses, which we looked for only afterwards, differ from those used by up to tenfold and lie nearer to ours, so these figures may overstate our errors up to twofold.", "doubts": ["Dispersion may matter to its structure, and was left out, so any weakly bound layers or chains may lie too far apart.", "Some of these results are doubtful; see the notes after them."], "with_the_phonons'_scattering": "Its phonons weren't calculated, so its stability is unchecked too.", "Hall_coefficient_at_295_K_for_assumed_scattering_1e-10_m3_C": {"r²SCAN": {"equal_mean_free_paths": {"xx": -697.0, "xz": 204.0, "yy": -555.0, "zx": -15.8, "zz": 291.0, "mean": -320.0}, "equal_relaxation_times": {"xx": -672.0, "xz": 157.0, "yy": -604.0, "zx": -20.3, "zz": 172.0, "mean": -368.0}}, "PBEsol": {"equal_mean_free_paths": {"xx": -73.9, "xz": 45.4, "yy": -66.1, "zx": 6.12, "zz": 34.4, "mean": -35.2}, "equal_relaxation_times": {"xx": -16.0, "xz": 49.9, "yy": -44.0, "zx": 12.4, "zz": 48.1, "mean": -3.98}}, "r²SCAN with spin–orbit coupling": {"equal_mean_free_paths": {"xx": -668.0, "xz": 213.0, "yy": -530.0, "zx": -12.1, "zz": 304.0, "mean": -298.0}, "equal_relaxation_times": {"xx": -636.0, "xz": 159.0, "yy": -575.0, "zx": -18.5, "zz": 175.0, "mean": -345.0}}}, "no_result": {"LAK": "It has a gap, or at least no Fermi surface that could be resolved at 0 K.", "HSE06": "It has a gap, or at least no Fermi surface that could be resolved at 0 K."}, "its_mean_for_equal_paths": {"sign": "All 3 methods with a value have it negative, though they share that assumption.", "range_across_methods_1e-10_m3_C": 285.0, "as_percent_of_their_mean_size": 130.0}, "from_that_mean": {"r²SCAN": {"sign": "as of electrons", "Hall_density_1e22_per_cm3": 0.0195, "Hall_density_per_atom": 0.00547, "Hall_mobility_for_each_nm_of_path_cm2_V_s": 7.82}, "PBEsol": {"sign": "as of electrons", "Hall_density_1e22_per_cm3": 0.177, "Hall_density_per_atom": 0.0498, "Hall_mobility_for_each_nm_of_path_cm2_V_s": 2.59}, "r²SCAN with spin–orbit coupling": {"sign": "as of electrons", "Hall_density_1e22_per_cm3": 0.0209, "Hall_density_per_atom": 0.00587, "Hall_mobility_for_each_nm_of_path_cm2_V_s": 7.39}}, "by_band_in_r²SCAN_for_equal_paths": {"about": "The bands near the Fermi level, upwards in energy, but for those with next to no part. Two that a screw axis sticks together on a face of the zone count as one.", "bands": [{"percent_of_the_conductivity": 50.2, "part_of_the_mean_Hall_coefficient_1e-10_m3_C": 292.0}, {"percent_of_the_conductivity": 49.8, "part_of_the_mean_Hall_coefficient_1e-10_m3_C": -612.0}]}, "magnetoresistance": {"about": "The rise of the resistivity in a field, in % and to no finer than 0.001, for equal paths. It depends only on the field times the path. A mean is over fields and currents along x, y and z. These values have no lab check.", "transverse_mean": {"r²SCAN": {"100 T nm": 5.3, "1000 T nm": 260.0}, "PBEsol": {"100 T nm": 2.9, "1000 T nm": 110.0}, "r²SCAN with spin–orbit coupling": {"100 T nm": 5.2, "1000 T nm": 260.0}}, "longitudinal_mean": {"r²SCAN": {"100 T nm": 0.83, "1000 T nm": 7.0}, "PBEsol": {"100 T nm": 1.1, "1000 T nm": 12.0}, "r²SCAN with spin–orbit coupling": {"100 T nm": 0.78, "1000 T nm": 7.2}}, "in_r²SCAN_at_100_T_nm": {"field along x": {"current along x": 0.87, "current along y": 2.5, "current along z": 5.2}, "field along y": {"current along x": 1.0, "current along y": 0.066, "current along z": 2.1}, "field along z": {"current along x": 11.0, "current along y": 9.8, "current along z": 1.5}}}, "Fermi_surface": {"r²SCAN": {"rho_lambda_1e-16_ohm_m2": {"xx": 522.0, "xz": -129.0, "yy": 219.0, "zx": -129.0, "zz": 1290.0, "mean": 410.0}, "mean_speed_1e5_m_s": 3.19, "ballistic_conductance_1e15_S_m2": {"(001)": 0.00841, "(100)": 0.0156, "(010)": 0.0271, "(110)": 0.0231, "(101)": 0.0115, "(011)": 0.0176, "(111)": 0.0163}}, "PBEsol": {"rho_lambda_1e-16_ohm_m2": {"xx": 168.0, "xz": -43.9, "yy": 72.4, "zx": -43.9, "zz": 472.0, "mean": 136.0}, "mean_speed_1e5_m_s": 4.71, "ballistic_conductance_1e15_S_m2": {"(001)": 0.0231, "(100)": 0.0482, "(010)": 0.0821, "(110)": 0.0696, "(101)": 0.0345, "(011)": 0.0524, "(111)": 0.0484}}, "r²SCAN with spin–orbit coupling": {"rho_lambda_1e-16_ohm_m2": {"xx": 516.0, "xz": -129.0, "yy": 216.0, "zx": -129.0, "zz": 1270.0, "mean": 403.0}, "mean_speed_1e5_m_s": 3.19, "ballistic_conductance_1e15_S_m2": {"(001)": 0.00859, "(100)": 0.0159, "(010)": 0.0276, "(110)": 0.0235, "(101)": 0.0117, "(011)": 0.0178, "(111)": 0.0166}}}, "at_0_K": {"Hall_coefficient_1e-10_m3_C": {"r²SCAN": {"equal_mean_free_paths": {"xx": -1340.0, "xz": 129.0, "yy": -902.0, "zx": -120.0, "zz": 284.0, "mean": -652.0}, "equal_relaxation_times": {"xx": -1800.0, "xz": 75.0, "yy": -1160.0, "zx": -195.0, "zz": 35.2, "mean": -975.0}}, "PBEsol": {"equal_mean_free_paths": {"xx": -66.0, "xz": 58.0, "yy": -46.7, "zx": 9.5, "zz": 31.8, "mean": -27.0}, "equal_relaxation_times": {"xx": -11.7, "xz": 55.8, "yy": -31.5, "zx": 14.7, "zz": 44.7, "mean": 0.492}}, "LAK": "It has a gap, or at least no Fermi surface that could be resolved at 0 K.", "HSE06": "It has a gap, or at least no Fermi surface that could be resolved at 0 K.", "r²SCAN with spin–orbit coupling": {"equal_mean_free_paths": {"xx": -1220.0, "xz": 103.0, "yy": -881.0, "zx": -116.0, "zz": 243.0, "mean": -618.0}, "equal_relaxation_times": {"xx": -1400.0, "xz": 71.7, "yy": -1080.0, "zx": -156.0, "zz": 61.2, "mean": -806.0}}}, "largest_change_of_a_component_with_finer_meshes_and_sheets_in_r²SCAN": {"equal_mean_free_paths": {"1e-10_m3_C": 3.7, "percent_of_the_largest_component": 0.3}, "equal_relaxation_times": {"1e-10_m3_C": 11.0, "percent_of_the_largest_component": 0.6}}}, "copper_calculated_likewise": {"Hall_coefficient_at_295_K_1e-10_m3_C": {"with_the_phonons'_scattering": {"r²SCAN": -0.399, "PBEsol": -0.389, "RPBE": -0.477}, "equal_mean_free_paths": {"r²SCAN": -0.357, "PBEsol": -0.358, "LAK": -0.35, "HSE06": -0.375}, "equal_relaxation_times": {"r²SCAN": -0.452, "PBEsol": -0.453, "LAK": -0.444, "HSE06": -0.472}}, "transverse_magnetoresistance_at_100_T_nm_percent": {"r²SCAN": 0.027, "PBEsol": 0.027, "LAK": 0.027, "HSE06": 0.028}}, "structure_in_r²SCAN": {"conventional_cell": {"lengths_A": [10.2234, 7.8404, 6.1], "angles_deg": [90.0, 113.33, 90.0]}, "primitive_vectors_A": [[5.1117, -3.9202, 0.0], [5.1117, 3.9202, 0.0], [-2.4162, 0.0, 5.601]], "fractional_sites": [["Ba", 0.1635, 0.1635, 0.3368], ["Ba", 0.8365, 0.8365, 0.6632], ["As", 0.4939, 0.4939, 0.2005], ["As", 0.5061, 0.5061, 0.7995], ["As", 0.903, 0.3758, 0.8185], ["As", 0.6242, 0.097, 0.1815], ["As", 0.097, 0.6242, 0.1815], ["As", 0.3758, 0.903, 0.8185]]}, "notes_on_the_results": {"doubts": ["In r²SCAN and r²SCAN with spin–orbit coupling its Fermi surface is small, so a slight shift of its bands or slight doping could change these values greatly.", "It has a gap, or nearly one, in LAK and HSE06, so it may be no metal. A hybrid's coarse mesh can open a false gap.", "In r²SCAN its ρλ differs 6-fold between directions, so a polycrystal's Hall coefficient can lie far from this mean."]}, "run_times": ["r²SCAN relaxation of the crystal, with a search for lower electronic states, in our DFT code (8 atoms): 110 s on 32 vCPUs (AMD EPYC).", "r²SCAN Fermi sheets at 295 K, with their orbits in a magnetic field, in our DFT code (8 atoms): 50 s on 16 vCPUs (AMD EPYC).", "r²SCAN Fermi sheets at 0 K, with their orbits in a magnetic field, in our DFT code, 2 runs (8 atoms): 47 to 73 s each on 16 vCPUs (AMD EPYC, Intel Xeon).", "PBEsol Fermi sheets at 295 K, with their orbits in a magnetic field, in our DFT code (8 atoms): 89 s on 16 vCPUs (Intel Xeon).", "PBEsol Fermi sheets at 0 K, with their orbits in a magnetic field, in our DFT code (8 atoms): 20 s on 16 vCPUs (AMD EPYC).", "LAK Fermi sheets at 295 K, with their orbits in a magnetic field, in our DFT code (8 atoms): 63 s on 16 vCPUs (Intel Xeon).", "LAK Fermi sheets at 0 K, with their orbits in a magnetic field, in our DFT code (8 atoms): 85 s on 16 vCPUs (Intel Xeon).", "HSE06 Fermi sheets at 295 K, with their orbits in a magnetic field, in our DFT code (8 atoms): 58 s on 16 vCPUs (AMD EPYC).", "HSE06 Fermi sheets at 0 K, with their orbits in a magnetic field, in our DFT code (8 atoms): 100 s on 16 vCPUs (Intel Xeon).", "r²SCAN with spin–orbit coupling Fermi sheets at 295 K, with their orbits in a magnetic field, in our DFT code (8 atoms): 143 s on 16 vCPUs (AMD EPYC).", "r²SCAN with spin–orbit coupling Fermi sheets at 0 K, with their orbits in a magnetic field, in our DFT code (8 atoms): 105 s on 16 vCPUs (AMD EPYC)."]}